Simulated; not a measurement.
{"formula": "MnGeO3", "space_group": "R-3", "property": "orbital make-up of the electronic states", "method": {"name": "r²SCAN+U (U = 1.7 eV on Mn), with Löwdin's projections of the states", "program": "our DFT code", "known_error": "In our tests on eleven compounds of Cr to Ni, VASP's U, which acts on other orbitals than our DFT code's, gave the d states 1 to 9 points more of the valence edge, in one made the lowest empty state another band's, and moved the d states' centre up by up to 0.4 eV and the anion's p down by up to 0.6 in the five where those were compared, while another choice of orbitals often changes a share by 10 to 60% of itself."}, "notes": ["Our DFT code projects the states on free atoms' orbitals, made orthogonal by Löwdin's method, and our own script averages over energy, so counts and shares are approximate.", "A shell's centre is the mean energy of the middle 80% of its filled states, over all its element's atoms, and its marks are the means around their 10% and 90% points. Its count includes its share of the bonds, so a formally empty shell has one too.", "What a shell has below the lowest energy that is counted, as in the 2s bands of N, O and F, is left out, so its count can be short.", "Energies are from the valence-band top, and states are counted down to −12 eV, or −17 for Ge 4s. A shell may have gaps between its marks, so its centre is a mean and needn't be a level. Weight in a distant band can pull a mark far out, and the centre too.", "The U lowers the filled states of the shell that it acts on and raises the empty ones, so these figures depend on its size.", "The shares of the highest filled and the lowest empty state are means over any states that are degenerate with them. Those within 0.3 eV can differ, since a flatter band nearby can outweigh that state.", "The remaining notes are on the crystal's structure and ground state.", "The measured crystal that matches it was made under high pressure, and may be only metastable at normal pressure.", "In our tests on oxides of divalent Mn or Ni, the gap in r²SCAN with a U was mostly too narrow, by up to 1.8 eV.", "r²SCAN+U can choose the wrong magnetic order, or give one to a crystal that really has none."], "caution": "Some of these results are doubtful; see the notes after them.", "structure": {"cell": {"a": 5.021, "c": 14.395}, "sites": [["Mn", "6c", 0, 0, 0.1363], ["Ge", "6c", 0, 0, 0.3427], ["O", "18f", 0.0128, 0.3824, 0.9261]], "relaxed_in": "r²SCAN+U (U = 1.7 eV on Mn)", "starting_structure": "a measured one from the Crystallography Open Database"}, "values": {"filled_shells": {"Mn 3d": {"electrons_per_atom": 5.2, "centre_eV": -2.31, "lower_mark_eV": -4.7, "upper_mark_eV": -0.3}, "Ge 4s": {"electrons_per_atom": 0.6, "centre_eV": -8.59, "lower_mark_eV": -9.6, "upper_mark_eV": -5.9}, "Ge 4p": {"electrons_per_atom": 0.9, "centre_eV": -5.6, "lower_mark_eV": -6.8, "upper_mark_eV": -3.1}, "O 2p": {"electrons_per_atom": 5.1, "centre_eV": -3.82, "lower_mark_eV": -7.1, "upper_mark_eV": -1.4}}, "shares_within_0.3_eV_of_the_valence_band_top_percent": {"Mn 3d": 49, "O 2p": 47, "Ge 4p": 1, "the rest": 3}, "shares_within_0.3_eV_of_the_conduction_band_bottom_percent": {"Ge 4s": 24, "O 2p": 8, "Ge 4p": 1, "Mn 3d": 1, "the rest": 66}, "shares_of_the_highest_filled_state_percent": {"O 2p": 52, "Mn 3d": 46, "the rest": 2}, "shares_of_the_lowest_empty_state_percent": {"Ge 4s": 24, "O 2p": 5, "the rest": 71}}, "ground_state": {"method": "r²SCAN+U", "program": "our DFT code", "energy_above_hull_meV_per_atom": 0, "magnetic_order": "antiferromagnetic"}, "notes_on_the_results": {"notes": ["The rest of the states lies in shells that aren't named, such as most elements' outer s, or in no orbital, as between the atoms. At the conduction-band bottom it is so large that the named shells are a poor description. Most metals' empty p shells aren't projected on, so their neighbours' counts and shares take in part of that weight."]}, "run_times": {"this_property": ["Our DFT code, r²SCAN+U single point with density of states (10 atoms, 6×6×6 k-mesh, 13×13×13 k-mesh for the density of states, spin-polarised): 32 s on 16 vCPUs (AMD EPYC)."]}}